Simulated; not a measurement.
{"material": "Pd(001) on BaSO₄(001) (baryte structure)", "family": "metal films on oxides and halides", "design": {"metal": "Pd(001)", "substrate": "BaSO4(001)"}, "interface": "Pd(001) on BaSO₄(001) (baryte structure)", "metal_structure": "fcc", "model": "A clean film on a clean face, at 0 K. It is strained to a common cell with at least six of its atoms to a layer, and never to a smaller one or a multiple of that, even where the two lattices match, so it usually meets the face at many different sites. The work of adhesion is the work to part them, or twice the metal's surface energy if that is less. The contact angle follows from it by the Young–Dupré equation.", "method": "r²SCAN+rVV10 with PAW at 450 eV, in the DFT code. The learned potential PET-MAD searched for the face's reconstruction and the film's placing, and DFT relaxed the lowest that it found, with the ceramic's lower half held and the film's outer layers rigid. There is no dipole correction. Each material's crystal and surface energy, and an insulator's band edges, were calculated once beforehand, and aren't among this design's timed runs.", "check_against_measurements": {"summary": "The work of adhesion was compared with published wetting, mostly read at second hand (Harding 1970, Ogino 1973, Li 1992, Gladkikh 2015, and others). Nearly all is of liquid drops, whose works were divided by 0.78, the median ratio of the liquids' measured tensions to the calculated surface energies. On 46 pairs, changes were 0.73 J/m² off, against 0.84 for predicting none, but changes of substrate alone were no better than predicting none, and Fe, Co and Ni on silica came out about 1 J/m² too low. So the least change is supported only for a change of metal. A single contact angle, fitted to all pairs, does better, at 0.60. Pairs that reacted in the laboratory were left out, though some are allowed here, such as Ti on MgO. The angle was not scored, and the height and the barrier are unchecked. Three pairs that were found later, on Y₂O₃ and BaTiO₃, were missed by 0.4 to 0.6 J/m², and leave those figures nearly as they are. Only 16 of the listed crystals were compared, so the rest are unchecked, as are films of Sb, Bi and compounds.", "properties": {"work of adhesion": {"bar": "missed, with an error in a change of 0.73 J/m² where at most 0.45 was allowed, and 73% of signs right where 80% were needed", "least_change_taken_as_resolved": "0.8 J/m²"}}, "failed": {"a work of adhesion's change between two substrates": "an error in a change of 0.68 J/m², against a bar of 0.45 and 0.60 for predicting no change"}}, "work_of_adhesion_J_per_m2": 0.62, "work_to_part_J_per_m2": 0.62, "work_to_part_before_sides_relax_J_per_m2": 0.67, "work_to_part_by_PET_MAD_J_per_m2": 0.34, "given_back_as_sides_relax_J_per_m2": {"film": 0.02, "ceramic": 0.03}, "contact_angle_degrees": 135, "metal_surface_energy_J_per_m2": 2.1, "ceramic_surface_energy_mean_of_both_faces_J_per_m2": 0.53, "first_layer_above_highest_ceramic_atom_angstrom": 2.1, "first_layer_to_nearest_ceramic_atom": {"Pd–O": {"least_angstrom": 2.26, "mean_angstrom": 2.95, "film_atoms": 13, "film_atoms_near_the_least": 3, "near_means_within_angstrom": 0.35}, "Pd–Ba": {"least_angstrom": 3.09, "mean_angstrom": 3.92, "film_atoms": 13, "film_atoms_near_the_least": 3, "near_means_within_angstrom": 0.35}, "Pd–S": {"least_angstrom": 3.17, "mean_angstrom": 3.96, "film_atoms": 13, "film_atoms_near_the_least": 3, "near_means_within_angstrom": 0.35}}, "in_the_top_angstrom_of_a_cell_of_the_bare_face": "3 O, 1 Ba and 1 S", "area_angstrom2": 95.7, "film_principal_strains": [0.0367, -0.0623], "angle_as_laid_between_film_shortest_in_plane_bond_and_face_shortest_repeat_degrees": 15.3, "k_mesh": [3, 3, 1], "electron_barrier_with_HSE06_edges_eV": 4.5, "ceramic_HSE06_gap_on_its_mesh_eV": 8.26, "barrier_range_over_the_middle_atoms_eV": 0.11, "barrier_definition": "The bulk's HSE06 conduction edge, lined up on the electrostatic potential at the slab's middle atoms, less the slab's r²SCAN+rVV10 Fermi level. The range is the span of those atoms' line-ups. That span is between single sites of a thin, relaxed slab, and isn't the mean's error. In 173 test designs the innermost atoms alone moved the mean by at most about 0.25 eV.", "bulk_HSE06_and_r2SCAN_edges_seconds_on_16_CPUs": 94, "crystals": ["BaSO₄ is indexed in Pnma, with a = 8.848 Å, b = 5.408 Å, c = 7.126 Å, as DFT relaxed it. It started from the Crystallography Open Database's entry 8107510, which PET-MAD relaxed first."], "structure_relaxed_by_PET_MAD": {"cell_angstrom": [[-8.848, 0.0, 0.0], [0.0, -10.816, 0.0], [0.0, 0.0, 32.59]], "elements": ["O", "O", "O", "O", "Ba", "Ba", "O", "O", "O", "O", "S", "S", "S", "S", "O", "O", "O", "O", "Ba", "Ba", "O", "O", "O", "O", "O", "O", "O", "O", "Ba", "Ba", "O", "O", "O", "O", "S", "S", "S", "S", "O", "O", "O", "O", "Ba", "Ba", "O", "O", "O", "O", "O", "O", "O", "O", "Ba", "Ba", "O", "O", "O", "O", "S", "S", "S", "S", "O", "O", "O", "O", "Ba", "Ba", "O", "O", "O", "O", "O", "O", "O", "O", "Ba", "Ba", "O", "O", "O", "O", "S", "S", "S", "S", "O", "O", "O", "O", "Ba", "Ba", "O", "O", "O", "O", "Pd", "Pd", "Pd", "Pd", "Pd", "Pd", "Pd", "Pd", "Pd", "Pd", "Pd", "Pd", "Pd", "Pd", "Pd", "Pd", "Pd", "Pd", "Pd", "Pd", "Pd", "Pd", "Pd", "Pd", "Pd", "Pd", "Pd", "Pd", "Pd", "Pd", "Pd", "Pd", "Pd", "Pd", "Pd", "Pd", "Pd", "Pd", "Pd", "Pd", "Pd", "Pd", "Pd", "Pd", "Pd", "Pd", "Pd", "Pd", "Pd", "Pd", "Pd", "Pd"], "positions_angstrom": [[-7.122, -4.297, 5.5], [-7.122, -9.705, 5.5], [-0.708, -4.53, 5.826], [-0.708, -9.938, 5.826], [-6.027, -1.533, 6.414], [-6.027, -6.941, 6.414], [-3.839, -5.34, 6.521], [-3.839, -10.748, 6.521], [-3.685, -2.902, 6.386], [-3.685, -8.31, 6.386], [-8.257, -4.295, 6.445], [-8.257, -9.703, 6.445], [-3.863, -4.07, 7.285], [-3.863, -9.478, 7.285], [-8.02, -5.381, 7.463], [-8.02, -10.789, 7.463], [-8.248, -2.985, 7.187], [-8.248, -8.393, 7.187], [-1.658, -1.332, 7.543], [-1.658, -6.74, 7.543], [-5.173, -3.934, 7.966], [-5.173, -9.342, 7.966], [-2.744, -4.086, 8.265], [-2.744, -9.494, 8.265], [-6.094, -1.347, 9.077], [-6.094, -6.755, 9.077], [-3.669, -1.388, 9.445], [-3.669, -6.796, 9.445], [-7.23, -4.077, 9.808], [-7.23, -9.484, 9.808], [-0.738, -0.136, 10.01], [-0.738, -5.544, 10.01], [-0.707, -2.539, 10.0], [-0.707, -7.947, 10.0], [-4.996, -1.364, 10.074], [-4.996, -6.772, 10.074], [-0.574, -1.339, 10.877], [-0.574, -6.747, 10.877], [-5.129, -0.153, 10.929], [-5.129, -5.561, 10.929], [-5.162, -2.562, 10.94], [-5.162, -7.97, 10.94], [-2.798, -4.038, 11.076], [-2.798, -9.446, 11.076], [-8.092, -1.325, 11.498], [-8.092, -6.733, 11.498], [-1.666, -1.352, 11.875], [-1.666, -6.76, 11.875], [-7.234, -4.016, 12.665], [-7.223, -9.441, 12.665], [-0.808, -4.072, 13.064], [-0.798, -9.481, 13.06], [-6.096, -1.35, 13.413], [-6.098, -6.754, 13.39], [-3.777, -5.224, 13.629], [-3.767, -10.646, 13.602], [-3.724, -2.811, 13.58], [-3.76, -8.232, 13.611], [-8.318, -4.045, 13.67], [-8.308, -9.456, 13.669], [-3.882, -3.997, 14.464], [-3.886, -9.442, 14.468], [-8.139, -5.252, 14.533], [-8.138, -10.657, 14.542], [-8.189, -2.843, 14.553], [-8.175, -8.249, 14.541], [-1.66, -1.301, 14.663], [-1.664, -6.718, 14.664], [-5.194, -3.945, 15.126], [-5.186, -9.445, 15.153], [-2.768, -4.002, 15.446], [-2.755, -9.449, 15.433], [-6.159, -1.307, 16.437], [-6.043, -6.705, 16.282], [-3.73, -1.379, 16.752], [-3.633, -6.792, 16.757], [-7.176, -4.053, 16.978], [-7.197, -9.432, 17.012], [-0.774, -0.072, 17.116], [-0.767, -5.45, 17.11], [-0.581, -2.468, 17.427], [-0.628, -7.864, 17.272], [-5.048, -1.31, 17.425], [-4.999, -6.716, 17.338], [-0.612, -1.156, 18.122], [-0.51, -6.59, 18.038], [-5.128, -0.06, 18.236], [-5.11, -5.466, 18.136], [-5.201, -2.503, 18.311], [-5.206, -7.909, 18.206], [-2.874, -3.94, 18.136], [-2.882, -9.308, 18.112], [-8.197, -0.92, 18.852], [-8.022, -6.454, 18.625], [-1.805, -1.118, 19.011], [-1.592, -6.58, 19.076], [-13.821, -13.296, 21.07], [-11.085, -12.485, 21.147], [-8.009, -11.569, 21.084], [-14.208, -10.729, 21.054], [-12.966, -15.75, 21.169], [-10.275, -14.95, 21.189], [-7.623, -14.139, 21.161], [-12.411, -18.282, 21.199], [-9.549, -17.446, 21.176], [-15.643, -16.587, 21.106], [-11.592, -9.928, 21.237], [-8.933, -19.96, 21.154], [-15.106, -19.118, 21.118], [-15.384, -12.437, 23.141], [-12.689, -11.616, 23.15], [-9.897, -10.789, 23.14], [-7.195, -9.949, 23.121], [-14.715, -14.93, 23.137], [-12.003, -14.093, 23.132], [-9.261, -13.272, 23.132], [-14.058, -17.431, 23.154], [-11.312, -16.601, 23.159], [-8.565, -15.776, 23.152], [-13.371, -19.932, 23.156], [-10.62, -19.099, 23.165], [-7.908, -18.272, 23.131], [-13.69, -13.273, 25.144], [-10.967, -12.441, 25.144], [-8.245, -11.609, 25.144], [-14.37, -10.777, 25.144], [-13.009, -15.769, 25.144], [-10.287, -14.937, 25.144], [-7.564, -14.105, 25.144], [-12.329, -18.265, 25.144], [-9.606, -17.433, 25.144], [-15.732, -16.601, 25.144], [-11.648, -9.945, 25.144], [-8.926, -19.928, 25.144], [-15.051, -19.096, 25.144], [-15.391, -12.441, 27.09], [-12.669, -11.609, 27.09], [-9.946, -10.777, 27.09], [-7.224, -9.945, 27.09], [-14.711, -14.937, 27.09], [-11.988, -14.105, 27.09], [-9.266, -13.273, 27.09], [-14.03, -17.433, 27.09], [-11.308, -16.601, 27.09], [-8.585, -15.769, 27.09], [-13.349, -19.928, 27.09], [-10.627, -19.097, 27.09], [-7.905, -18.265, 27.09]]}, "structure_relaxed_by_DFT": {"cell_angstrom": [[-8.848, 0.0, 0.0], [0.0, -10.816, 0.0], [0.0, 0.0, 32.59]], "elements": ["O", "O", "O", "O", "Ba", "Ba", "O", "O", "O", "O", "S", "S", "S", "S", "O", "O", "O", "O", "Ba", "Ba", "O", "O", "O", "O", "O", "O", "O", "O", "Ba", "Ba", "O", "O", "O", "O", "S", "S", "S", "S", "O", "O", "O", "O", "Ba", "Ba", "O", "O", "O", "O", "O", "O", "O", "O", "Ba", "Ba", "O", "O", "O", "O", "S", "S", "S", "S", "O", "O", "O", "O", "Ba", "Ba", "O", "O", "O", "O", "O", "O", "O", "O", "Ba", "Ba", "O", "O", "O", "O", "S", "S", "S", "S", "O", "O", "O", "O", "Ba", "Ba", "O", "O", "O", "O", "Pd", "Pd", "Pd", "Pd", "Pd", "Pd", "Pd", "Pd", "Pd", "Pd", "Pd", "Pd", "Pd", "Pd", "Pd", "Pd", "Pd", "Pd", "Pd", "Pd", "Pd", "Pd", "Pd", "Pd", "Pd", "Pd", "Pd", "Pd", "Pd", "Pd", "Pd", "Pd", "Pd", "Pd", "Pd", "Pd", "Pd", "Pd", "Pd", "Pd", "Pd", "Pd", "Pd", "Pd", "Pd", "Pd", "Pd", "Pd", "Pd", "Pd", "Pd", "Pd"], "positions_angstrom": [[-7.122, -4.297, 5.5], [-7.122, -9.705, 5.5], [-0.708, -4.53, 5.826], [-0.708, -9.938, 5.826], [-6.027, -1.533, 6.414], [-6.027, -6.941, 6.414], [-3.839, -5.34, 6.521], [-3.839, -10.748, 6.521], [-3.685, -2.902, 6.386], [-3.685, -8.31, 6.386], [-8.257, -4.295, 6.445], [-8.257, -9.703, 6.445], [-3.863, -4.07, 7.285], [-3.863, -9.478, 7.285], [-8.02, -5.381, 7.463], [-8.02, -10.789, 7.463], [-8.248, -2.985, 7.187], [-8.248, -8.393, 7.187], [-1.658, -1.332, 7.543], [-1.658, -6.74, 7.543], [-5.173, -3.934, 7.966], [-5.173, -9.342, 7.966], [-2.744, -4.086, 8.265], [-2.744, -9.494, 8.265], [-6.094, -1.347, 9.077], [-6.094, -6.755, 9.077], [-3.669, -1.388, 9.445], [-3.669, -6.796, 9.445], [-7.23, -4.077, 9.808], [-7.23, -9.484, 9.808], [-0.738, -0.136, 10.01], [-0.738, -5.544, 10.01], [-0.707, -2.539, 10.0], [-0.707, -7.947, 10.0], [-4.996, -1.364, 10.074], [-4.996, -6.772, 10.074], [-0.574, -1.339, 10.877], [-0.574, -6.747, 10.877], [-5.129, -0.153, 10.929], [-5.129, -5.561, 10.929], [-5.162, -2.562, 10.94], [-5.162, -7.97, 10.94], [-2.798, -4.038, 11.076], [-2.798, -9.446, 11.076], [-8.092, -1.325, 11.498], [-8.092, -6.733, 11.498], [-1.666, -1.352, 11.875], [-1.666, -6.76, 11.875], [-7.185, -4.027, 12.624], [-7.18, -9.449, 12.62], [-0.759, -4.072, 12.997], [-0.755, -9.474, 12.987], [-6.056, -1.347, 13.424], [-6.064, -6.753, 13.388], [-3.748, -5.228, 13.575], [-3.722, -10.642, 13.548], [-3.692, -2.821, 13.536], [-3.72, -8.233, 13.56], [-8.278, -4.048, 13.621], [-8.274, -9.454, 13.614], [-3.857, -4.007, 14.421], [-3.856, -9.441, 14.42], [-8.109, -5.248, 14.489], [-8.117, -10.65, 14.492], [-8.152, -2.843, 14.494], [-8.142, -8.245, 14.478], [-1.634, -1.311, 14.649], [-1.638, -6.717, 14.638], [-5.176, -3.958, 15.065], [-5.172, -9.446, 15.069], [-2.748, -4.021, 15.402], [-2.744, -9.448, 15.396], [-6.163, -1.308, 16.299], [-6.026, -6.71, 16.179], [-3.725, -1.381, 16.52], [-3.614, -6.791, 16.629], [-7.162, -4.026, 16.98], [-7.176, -9.415, 16.968], [-0.765, -0.041, 17.054], [-0.75, -5.432, 17.024], [-0.622, -2.452, 17.206], [-0.644, -7.853, 17.088], [-5.011, -1.302, 17.244], [-4.971, -6.714, 17.223], [-0.626, -1.189, 17.991], [-0.492, -6.611, 17.902], [-5.064, -0.047, 18.038], [-5.078, -5.464, 18.016], [-5.136, -2.486, 18.14], [-5.169, -7.902, 18.094], [-2.836, -3.96, 18.132], [-2.839, -9.282, 18.121], [-8.203, -1.045, 18.724], [-7.99, -6.523, 18.459], [-1.824, -1.194, 18.87], [-1.562, -6.631, 18.946], [-13.816, -13.302, 20.989], [-11.112, -12.482, 21.04], [-8.06, -11.569, 20.973], [-14.253, -10.746, 21.003], [-12.994, -15.763, 21.075], [-10.3, -14.946, 21.099], [-7.642, -14.137, 21.046], [-12.426, -18.283, 21.106], [-9.578, -17.438, 21.06], [-15.683, -16.592, 21.009], [-11.623, -9.929, 21.146], [-8.959, -19.953, 21.047], [-15.108, -19.117, 21.016], [-15.405, -12.441, 23.024], [-12.699, -11.621, 23.042], [-9.916, -10.794, 23.01], [-7.222, -9.951, 23.007], [-14.738, -14.936, 23.018], [-12.024, -14.102, 23.02], [-9.279, -13.266, 23.004], [-14.081, -17.437, 23.038], [-11.326, -16.608, 23.036], [-8.585, -15.777, 23.032], [-13.392, -19.934, 23.044], [-10.63, -19.097, 23.04], [-7.924, -18.273, 23.012], [-13.708, -13.277, 24.997], [-10.986, -12.445, 24.997], [-8.263, -11.613, 24.997], [-14.388, -10.781, 24.997], [-13.027, -15.773, 24.997], [-10.305, -14.941, 24.997], [-7.582, -14.109, 24.997], [-12.347, -18.269, 24.997], [-9.624, -17.437, 24.997], [-15.75, -16.605, 24.997], [-11.666, -9.949, 24.997], [-8.944, -19.933, 24.997], [-15.069, -19.101, 24.997], [-15.409, -12.445, 26.943], [-12.687, -11.613, 26.943], [-9.965, -10.781, 26.943], [-7.242, -9.949, 26.943], [-14.729, -14.941, 26.943], [-12.006, -14.109, 26.943], [-9.284, -13.277, 26.943], [-14.048, -17.437, 26.943], [-11.326, -16.605, 26.943], [-8.603, -15.773, 26.943], [-13.368, -19.933, 26.943], [-10.645, -19.101, 26.943], [-7.923, -18.269, 26.943]]}, "run_times": ["search of a film's placings with PET-MAD (148 atoms): 202 s on 16 vCPUs (AMD EPYC).", "r²SCAN+rVV10 relaxation of a slab, 5 runs (52 to 148 atoms): 54 to 796 s each on 16 vCPUs (AMD EPYC, Intel Xeon).", "r²SCAN+rVV10 levels of a slab (148 atoms): 158 s on 16 vCPUs (AMD EPYC)."]}